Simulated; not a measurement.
{"formula": "CaFe2Ga", "space_group": "Pmma", "property": "plasma frequency and Fermi velocity", "method": {"name": "r²SCAN", "program": "The DFT code and BoltzTraP2 26.3.1", "known_error": "In our tests on 28 metals, its plasma frequencies missed the measured ones by 13% in the median and were mostly too high, most of all in the magnets Fe and FeSn, at 1.7 and 2.6 times the measured."}, "notes": ["BoltzTraP2 interpolated the bands from 1596 irreducible k-points. The sums over the Fermi surface are at 300 K, without spin–orbit coupling. The plasma frequency is Drude's, unscreened. All electrons are taken to have one mean free path λ, which isn't calculated. Correlations that make electrons heavier are left out.", "These are the figures of the magnetic order that is given, and can change much with that order.", "The remaining notes are on the crystal's structure and ground state.", "r²SCAN puts the magnetic metals Cr, Fe and Co too low in energy beside many of their compounds, so one that has been made can seem unstable, most of all where that element is among its competing phases.", "r²SCAN can give a metal moments that are too large, or that the real one lacks, and can choose the wrong order."], "values": {"plasma_frequency_eV": 3.85, "rms_fermi_velocity_1e5_m_per_s": 4.02, "resistivity_times_mean_free_path_1e-16_ohm_m2": 17.1, "lowest_plasma_frequency_eV": 3.61, "highest_plasma_frequency_eV": 4.04, "resistivity_times_mean_free_path_along_best_axis_1e-16_ohm_m2": 14.0, "resistivity_times_mean_free_path_along_worst_axis_1e-16_ohm_m2": 25.1, "spin_polarisation_of_current_percent": 57}, "structure": {"cell": {"a": 5.15, "b": 3.928, "c": 7.098}, "sites": [["Ca", "2e", 0.25, 0, 0.3268], ["Fe", "2b", 0, 0.5, 0], ["Fe", "2e", 0.25, 0, 0.9079], ["Ga", "2f", 0.25, 0.5, 0.6886]], "relaxed_in": "r²SCAN", "starting_structure": "a calculated one from the Alexandria database"}, "ground_state": {"method": "r²SCAN", "program": "dft", "energy_above_hull_meV_per_atom": 139, "magnetic_order": "ferromagnetic"}, "notes_on_the_results": {"notes": ["The plasma frequency is 4.04 eV along b, 3.91 along a and 3.61 along c, with a root mean square of 3.85.", "The resistivity times λ is 14.0 × 10⁻¹⁶ Ω m² along b, 15.6 along a and 25.1 along c, with a harmonic mean of 17.1.", "The mean plasma frequency is 3.42 eV for the majority spin and 1.78 eV for the minority spin, which add in squares. In these sums the two spins have 0.22 and 0.41 states per eV and atom, with root-mean-square velocities of 6.00 and 2.32 × 10⁵ m/s. With one relaxation time, the current's spin polarisation is 57%, in favour of the majority spin."]}, "run_times": {"this_property": ["r²SCAN single point with band energies, 9 runs (8 atoms, 660 k-points, spin-polarised): from 17 s (bands at 100 k-points) to 45 s (bands at 532 k-points) on 16 vCPUs, summing to 4.1 min.", "BoltzTraP2, band interpolation and Boltzmann transport, 4 runs (8 atoms, 12 bands): from 18 s (100 irreducible k-points) to 40 s (1,596 irreducible k-points) on 4 vCPUs (AMD EPYC), summing to 1.7 min.", "Together these used 73 vCPU-minutes."]}}